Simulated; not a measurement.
{"formula": "TlMnCl3", "space_group": "Pnma", "property": "band gap", "method": {"name": "HSE06, without phonons or spin–orbit coupling, but for the values that name the coupling", "program": "dft", "known_error": "In our tests on 44 magnetic insulators of 3d metals, HSE06 missed the measured gap, mostly an edge of absorption, by 0.7 eV on average, and was usually too wide."}, "notes": ["HSE06's band edges were sought on its k-mesh, at points where the ground state's bands lie at or near their edges, and where its own levels pointed to a narrower gap. So a place that symmetry doesn't fix is usually taken from those bands, and is only rough.", "Excitations within a partly filled d shell can absorb light far below this gap.", "That is with the moments along c, and is only an estimate, since a magnet's band edges may be other states in the two methods.", "Coordinates of k are in the reciprocal axes of the conventional cell.", "The remaining notes are on the crystal's structure and ground state.", "r²SCAN+U+rVV10 can choose the wrong magnetic order, or give one to a crystal that really has none."], "caution": "The crystal's structure or ground state is in some doubt; see the notes after the results.", "values": {"band_gap_eV": 3.71, "gap_type": "indirect", "valence_top_at": "Γ", "conduction_bottom_at": "near k = (0, 0.48, 0)", "least_direct_gap_eV": 4.06, "least_direct_gap_at": "near k = (0, 0.47, 0)", "band_gap_with_spin_orbit_eV": 3.44, "sizes_of_the_largest_moments_within_atomic_spheres_μB": {"Mn": 4.45}}, "measured": ["Measured on TlMnCl3 (phase not stated): ordered moment 4.7 μB (for Mn, 4.2 K, neutron diffraction).", "Measured on TlMnCl3 (phase not stated): ordered moment 4.7 μB (for Mn, 77 K)."], "structure": {"cell": {"a": 8.848, "b": 3.807, "c": 14.618}, "sites": [["Tl", "4c", 0.0643, 0.25, 0.1752], ["Mn", "4c", 0.3367, 0.25, 0.9439], ["Cl", "4c", 0.2196, 0.25, 0.7925], ["Cl", "4c", 0.3264, 0.25, 0.5022], ["Cl", "4c", 0.4758, 0.25, 0.1002]], "relaxed_in": "r²SCAN+U+rVV10 (U = 1.7 eV on Mn)", "starting_structure": "a calculated one from the Materials Project"}, "ground_state": {"method": "r²SCAN+U+rVV10", "program": "dft", "energy_above_hull_meV_per_atom": 0, "band_gap_eV": 3.18, "band_gap_with_spin_orbit_eV": 2.91, "magnetic_order": "antiferromagnetic", "kind_of_order_is_decided_in_this_method": false}, "notes_on_the_results": {"notes": ["The gap with spin–orbit coupling is HSE06's, less the 0.27 eV that the coupling takes from the gap in r²SCAN+U+rVV10 on this structure.", "The remaining notes are on the crystal's structure and ground state.", "The magnetic order is undecided, since the lowest states are too close to rank with confidence.", "The gap depends on the order: in r²SCAN+U+rVV10 and on the same k-points, another state, with a net moment of 5.0 μB per formula unit, has a gap that is 0.15 eV narrower."]}, "run_times": {"this_property": ["HSE06 single point with band energies (20 atoms, 18 k-points, bands at 9 k-points, spin-polarised): 70 s on 16 vCPUs (AMD EPYC)."]}}